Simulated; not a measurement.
{"formula": "LuRu2Si2", "space_group": "I4/mmm", "property": "relaxed structure and formation energy", "method": {"name": "r²SCAN", "program": "dft", "known_error": "On alloys and other crystals with few anions or none in our tests, it missed measured formation enthalpies by 0.05 eV per atom and volumes by 1.5% on average. Its competing phases and elements may have used one too. Put on one zero, their energies agreed within 0.13 meV per atom in nine of ten, but about one magnetic run in fifty ended in another state."}, "notes": ["A learned potential took the relaxation's first steps, and DFT finished it. No distortion of lower symmetry was looked for, except any that an order of spins or orbitals brings, so the crystal may be unstable against one.", "The hull is built from a list of measured and predicted phases of these elements, in the same method. Most of those were relaxed by a learned potential and then loosely by DFT, which in a few left the potential's cell as it was.", "In our tests the cohesive energies of 22 transition metals missed by 0.4 eV per atom on average, and a compound carries its elements' errors in proportion.", "The states at the Fermi level are averaged over about 0.1 eV.", "The formation energy is relative to hcp Lu (ferromagnetic in r²SCAN, unlike the real metal; the moments lower it by about 25 meV per atom), hcp Ru and diamond Si.", "Our list of phases has no other structure of this formula, so none was compared."], "values": {"formation_energy_eV_per_atom": -0.926, "energy_above_hull_meV_per_atom": 0, "cohesive_energy_eV_per_atom": 6.18, "band_gap_eV": 0.0, "states_at_fermi_level_per_eV_per_atom": 0.43, "unenhanced_sommerfeld_coefficient_mJ_per_K2_per_mol_of_atoms": 1.02, "density_g_per_cm3": 8.93, "volume_Å3_per_atom": 16.11, "magnetic_order": "none", "dimensions_of_bonding": 3, "is_polar": false, "nearest_neighbours_Å": {"Ru–Si": 2.35, "Lu–Ru": 3.13}, "neighbours": {"Lu": "8 Ru at 3.13 Å and 8 Si at 3.17 Å [2 more Si at 3.47 Å]", "Ru": "4 Si at 2.35 Å, 4 Ru at 2.93 Å and 4 Lu at 3.13 Å", "Si": "4 Ru at 2.35 Å, 1 Si at 2.46 Å and 4 Lu at 3.17 Å [1 more Lu at 3.47 Å]"}, "lowest_mixture_of_other_formulas": [{"formula": "Lu2Ru3Si4", "space_group": "C2/c", "share_of_atoms": 0.9, "formation_energy_eV_per_atom": -0.907, "structure_is_by_analogy": true}, {"formula": "Ru", "share_of_atoms": 0.1}], "energy_above_that_mixture_meV_per_atom": -110}, "measured": ["Measured at an unlisted temperature: a = 4.136 Å and c = 9.417 Å (Hiebl et al., Journal of Magnetism and Magnetic Materials 37, 287, 1983; COD 1538190). The relaxed volume is 0.1% larger. In the measured cell, the relaxed fractional coordinates put every atom within 0.09 Å of its measured place. One Si atom's nearest Si in the measured crystal lies at 2.30 Å, and in the relaxed one those two lie 2.46 Å apart. Either the calculation or the measurement may be at fault, since published coordinates are often much less sure than the cell.", "Measured: volume 16.11 Å³/atom (diffraction).", "Measured: volume 16.06 Å³/atom (diffraction)."], "structure": {"cell": {"a": 4.14, "c": 9.404}, "sites": [["Lu", "2a", 0, 0, 0], ["Ru", "4d", 0, 0.5, 0.25], ["Si", "4e", 0, 0, 0.3693]], "relaxed_in": "r²SCAN", "before_relaxation": {"source": "a measured one from the Crystallography Open Database", "space_group": "I4/mmm", "cell": {"a": 4.136, "c": 9.417}, "sites": [["Lu", "2a", 0, 0, 0], ["Ru", "4d", 0, 0.5, 0.25], ["Si", "4e", 0, 0, 0.378]]}}, "notes_on_the_results": {"notes": ["The relaxed crystal is itself among the listed phases, one from the Materials Project, and the Materials Project or the COD lists a sample in its space group.", "No lower state came from starting with parallel or opposed spins."]}, "run_times": {"relaxation_and_ground_state": ["r²SCAN single point, 13 runs: from 4 s (5 atoms, 392 k-points, light settings) to 16 s (10 atoms, 216 k-points, spin-polarised, light settings) on 4 vCPUs (AMD EPYC), summing to 1.7 min.", "r²SCAN relaxation, 2 runs (5 atoms): 10 s (1,152 k-points, 4 steps) and 11 s (512 k-points, 6 steps) on 4 vCPUs (AMD EPYC).", "r²SCAN single point with band energies (5 atoms, 600 k-points, bands at 284 k-points): 9 s on 4 vCPUs (AMD EPYC).", "Together these used 8.9 vCPU-minutes."]}}